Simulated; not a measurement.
{"formula": "CrFe2", "space_group": "P-3m1", "property": "magnetic ground state among collinear orders", "method": {"name": "r²SCAN", "program": "dft", "known_error": "On metals of V to Ni other than oxides and halides in our tests, it told rightly whether a magnet has a net moment or is an antiferromagnet in 82 of 96, made strong magnets' net moments 14% too large on average, and gave moments to 13 of 22 that have no magnetic order. Its competing phases and elements may have used any of our builds. Put on one zero, their energies agreed within 0.13 meV per atom in nine of ten, but about one magnetic run in fifty ended in another state."}, "notes": ["The moments are spins alone, and a site's is that within a sphere whose radius is about 0.4 of its atom's shortest bond.", "The polarisation is averaged over about 0.1 eV.", "Moments that are too large can reverse the polarisation's sign, as they do in iron.", "r²SCAN puts the magnetic metals Cr, Fe and Co too low in energy beside many of their compounds, so one that has been made can seem unstable, most of all where that element is among its competing phases.", "In our tests r²SCAN made most magnetic metals' net moments too large, a few by over half. A weak moment can be several times too large, and even a large one may not be real."], "caution": "Some of these results are doubtful; see the notes after them.", "values": {"magnetic_order": "ferrimagnetic", "kind_of_order_is_decided_in_this_method": true, "net_moment_μB_per_formula_unit": 4.06, "magnetisation_T": 1.38, "site_moments_μB": {"Cr": -0.75, "Fe": 2.55}, "spin_polarisation_at_fermi_level_percent": 40, "list_of_orders": [{"order": "parallel spins on Fe with Cr opposed", "energy_meV_per_magnetic_atom": 0}, {"order": "spins opposed in half of the Cr–Cr pairs at 2.43 Å, 5/6 of the Cr–Fe pairs at 2.47 Å and 1/6 of the Fe–Fe pairs at 2.47 Å (0.4 μB on Cr)", "energy_meV_per_magnetic_atom": 100}, {"order": "spins opposed in none of the Cr–Cr pairs at 2.43 Å, 2/3 of the Cr–Fe pairs at 2.47 Å and 2/3 of the Fe–Fe pairs at 2.47 Å (0.3 μB on Cr)", "energy_meV_per_magnetic_atom": 150}, {"order": "spins opposed in all of the Cr–Cr pairs at 2.43 Å, half of the Cr–Fe pairs at 2.47 Å and none of the Fe–Fe pairs at 2.47 Å (1.8 μB on Cr)", "energy_meV_per_magnetic_atom": 151}]}, "structure": {"cell": {"a": 4.038, "c": 2.432}, "sites": [["Cr", "1a", 0, 0, 0], ["Fe", "2d", "1/3", "2/3", 0.3318]], "relaxed_in": "r²SCAN", "starting_structure": "a calculated one from the Alexandria database"}, "ground_state": {"method": "r²SCAN", "program": "dft", "energy_above_hull_meV_per_atom": 190}, "notes_on_the_results": {"notes": ["By their coarse meshes of k-points, the list's energies can be several meV off.", "Learned potentials relaxed some other structures of this formula and put them higher, and DFT didn't calculate them, so one may still be lower.", "Spins are parallel out to 2.43 Å, and opposed in all of the Cr–Fe pairs at 2.47 Å and in none of the Fe–Fe pairs at 2.47 Å.", "This is the lowest state found from 16 collinear starts. The list's distances and energies, per Cr or Fe atom, are from rougher runs with fewer k-points, on the structure relaxed from parallel spins. With the two compared states relaxed and with the full k-points, the best other state whose large spins aren't parallel lies 87 meV per Cr or Fe atom higher. The list leaves out further states, from +201 up.", "The best other state has relaxed into a structure that differs from the ground state's by a strain of up to 3.8% and shifts of up to 0.09 Å. A start with parallel spins that is relaxed from there reaches no clearly lower form."]}}